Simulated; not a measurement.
{"formula": "Mg2ZnP2", "space_group": "P3m1", "property": "lattice thermal conductivity", "of": {"temperature_K": 300}, "method": {"name": "the phonons' Boltzmann equation with three-phonon, four-phonon and isotope scattering, and wave-like tunnelling between branches, on forces from r²SCAN", "program": "The DFT code, phono3py 4.13 and FourPhonon 1.3, with our own scripts for the force constants", "known_error": "In our test of r²SCAN near 300 K on 7 crystals with such strongly damped phonons, it was typically a factor of 1.4 from the measured value, and mostly too low."}, "notes": ["Mg and Zn are ordered here on sites with like surroundings, over which a real sample may mix them at random. The conductivity is the ordered model's. Scattering by disorder is left out, so the disordered alloy's may be several times lower, above all where it mixes unlike masses.", "The conductivity is a mean over directions, for the perfect lattice as it is at 0 K, whether or not that survives to this temperature.", "The force constants were fitted to the forces in 166 randomly displaced supercells, with Born charges found by perturbation theory with r²SCAN.", "The strongest bonds set the cubic forces' share, which says little of a loosely held atom.", "The carriers' medians are weighted by the heat that each mode carries, and that of the free path needn't be the product of the other two. These medians follow whichever modes still carry the heat, so more scattering can raise them.", "Branches are counted from the lowest at each wavevector.", "The phonons' mesh has 2,601 wavevectors, and a listed mode's share of the heat is that of all its equivalent wavevectors together. The modes nearest Γ also stand for the longer waves that the mesh misses, so their shares, and those of the lowest frequencies, depend on the mesh.", "Tunnelling between branches is in the conductivity, and is left out of the shares of the heat and of the medians.", "An element's sites are numbered in the order in which the structure lists them.", "Wavevectors q are in the reciprocal axes of the conventional cell.", "The remaining notes are on the crystal's structure and ground state.", "The gap in r²SCAN is typically 20 to 30% too narrow, by our tests."], "caution": "Some of these results are doubtful; see the notes after them.", "structure": {"cell": {"a": 4.015, "c": 6.551}, "sites": [["Mg", "1a", 0, 0, 0], ["Mg", "1b", "1/3", "2/3", 0.3596], ["Zn", "1c", "2/3", "1/3", 0.7272], ["P", "1a", 0, 0, 0.6099], ["P", "1c", "2/3", "1/3", 0.1335]], "relaxed_in": "r²SCAN", "starting_structure": "a calculated one from the Materials Project"}, "values": {"conductivity_W_per_m_K": 2.0, "conductivity_by_axis_W_per_m_K": {"a": 2.3, "b": 2.3, "c": 1.4}, "isotopically_pure_conductivity_W_per_m_K": 2.0, "conductivity_in_100_nm_grains_W_per_m_K": 1.6, "conductivity_by_axis_within_one_100_nm_grain_W_per_m_K": {"a": 1.8, "b": 1.8, "c": 1.1}, "frequency_below_which_heat_is_carried_in_100_nm_grains_cm-1": {"50%": 77, "90%": 207}, "percent_of_heat_by_the_lowest_three_branches_in_100_nm_grains": 74, "lattice_thermal_diffusivity_mm2_per_s": 0.97, "isochoric_heat_capacity_MJ_per_m3_K": 2.05, "heat_carriers": {"median_free_path_nm": 12, "median_speed_km_per_s": 3.1, "median_lifetime_ps": 3.8, "percent_of_heat_capacity_that_carries_half_the_heat": 0.72}, "frequency_below_which_heat_is_carried_cm-1": {"50%": 67, "90%": 179}, "percent_of_heat_by_frequency_cm-1": {"0 to 50": 39, "50 to 100": 36, "100 to 150": 11, "150 to 200": 6, "200 to 250": 2, "250 to 300": 3, "over 300": 3}, "percent_of_heat_by_branch": {"1": 12, "2": 38, "3": 29, "4": 3, "5": 4, "6": 3, "7 to 15": 11}, "modes_that_carry_the_most_heat": [{"branch": 3, "at": "q = (1/17, 0, 0)", "equivalent_wavevectors": 6, "frequency_cm-1": 37, "speed_km_per_s": 6.4, "lifetime_ps": 15, "percent_of_heat": 6.3}, {"branch": 2, "at": "q = (1/17, 0, 0)", "equivalent_wavevectors": 6, "frequency_cm-1": 20, "speed_km_per_s": 3.7, "lifetime_ps": 38, "percent_of_heat": 5.4}, {"branch": 2, "at": "q = (1/17, 1/17, 0)", "equivalent_wavevectors": 6, "frequency_cm-1": 38, "speed_km_per_s": 3.7, "lifetime_ps": 36, "percent_of_heat": 4.1}, {"branch": 2, "at": "q = (1/17, 0, 1/9)", "equivalent_wavevectors": 6, "frequency_cm-1": 31, "speed_km_per_s": 3.7, "lifetime_ps": 26, "percent_of_heat": 3.3}, {"branch": 3, "at": "q = (0, 0, 1/9)", "equivalent_wavevectors": 2, "frequency_cm-1": 35, "speed_km_per_s": 6.0, "lifetime_ps": 19, "percent_of_heat": 2.7}, {"branch": 3, "at": "q = (0, 1/17, 1/9)", "equivalent_wavevectors": 6, "frequency_cm-1": 49, "speed_km_per_s": 6.0, "lifetime_ps": 7.1, "percent_of_heat": 2.4}, {"branch": 1, "at": "q = (1/17, 0, 1/9)", "equivalent_wavevectors": 6, "frequency_cm-1": 28, "speed_km_per_s": 3.6, "lifetime_ps": 16, "percent_of_heat": 1.9}, {"branch": 3, "at": "q = (1/17, 1/17, 1/9)", "equivalent_wavevectors": 12, "frequency_cm-1": 68, "speed_km_per_s": 5.6, "lifetime_ps": 3.9, "percent_of_heat": 1.9}], "heat_capacity_weighted_anharmonic_linewidth_percent_of_frequency": 4.9, "cubic_forces_at_classical_thermal_displacements_percent_of_harmonic": 21, "four_phonon_percent_of_heat_carrying_phonons_scattering": 11, "tunnelling_percent_of_conductivity": 12}, "ground_state": {"method": "r²SCAN", "program": "dft", "energy_above_hull_meV_per_atom": 15, "magnetic_order": "none"}, "notes_on_the_results": {"notes": ["The conductivity would be 12% higher without four-phonon scattering, and unchanged in the relaxation-time approximation.", "Our own correction for the longest sound waves, which phono3py's mesh samples poorly, gives 11% of the conductivity.", "The grains' walls are taken to scatter every phonon. The conductivity in grains includes 0.24 W/(m K) of tunnelling, which was calculated again with the walls' scattering added to the modes' widths. The values by axis within one grain include tunnelling.", "Tunnelling isn't calculated again for the mean values without four-phonon scattering and with one isotope of each element, but is held at 0.24 W/(m K).", "By the fitted force constants, the lowest optical mode at Γ is 121 cm⁻¹, moving the atoms mostly perpendicular to c, with 42% of its kinetic energy on Mg (33% on Mg2), 30% on Zn and 27% on P (15% on P2 and 13% on P1); and the lowest mode of the waves that double the cell, at A, is 59 cm⁻¹, moving the atoms mostly perpendicular to c, with 39% of its kinetic energy on P (21% on P2 and 17% on P1), 36% on Zn and 25% on Mg (17% on Mg1). A mode can be low because its atoms are heavy, so these shares needn't show which atom is held most loosely.", "At 300 K its phonons are strongly damped. Heat then also shifts their frequencies, which is left out, and can change the value by a third or more.", "A separate calculation of its harmonic spectrum, by frozen waves, found no imaginary mode at its own wavevectors."]}, "run_times": {"this_property": ["Drawing of randomly displaced supercells: 1 s on 4 vCPUs (AMD EPYC).", "r²SCAN single point, 146 runs: from 9 s (20 atoms, 16 k-points) to 20 s (30 atoms, 12 k-points) on 4 vCPUs (AMD EPYC), summing to 36 min.", "r²SCAN single point, 24 runs (30 atoms): from 4 s (18 k-points) to 14 s (36 k-points) on 16 vCPUs, summing to 3.2 min.", "r²SCAN DFPT permittivity and Born charges with their ground state (5 atoms, 196 k-points, 600-point k-mesh for the density and further k-points of its own for the field's response): 67 s on 4 vCPUs (AMD EPYC).", "phono3py and FourPhonon, phonon Boltzmann transport with three-phonon scattering and randomly sampled four-phonon processes, after a fit of force constants to given forces (5 atoms, 2,601 three-phonon q-points): 2.4 min on 16 vCPUs (Intel Xeon).", "Together these used 3.9 vCPU-hours."]}}